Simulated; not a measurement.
{"formula": "La3Y12Sc", "space_group": "P4/mmm", "property": "magnetic ground state among collinear orders", "method": {"name": "r²SCAN", "program": "dft", "known_error": "On metals with no moment on V to Ni or in an f shell in our tests, it told rightly whether a magnet has a net moment or is an antiferromagnet in 4 of 7, gave moments to 7 of 18 that have no magnetic order, and made weak magnets' moments several times too large. Its competing phases and elements may have used any of our builds. Put on one zero, their energies agreed within 0.13 meV per atom in nine of ten, but about one magnetic run in fifty ended in another state."}, "notes": ["The moments are spins alone, and a site's is that within a sphere whose radius is about 0.4 of its atom's shortest bond.", "r²SCAN can give a metal moments that are too large, or that the real one lacks, and can choose the wrong order."], "caution": "Some of these results are doubtful; see the notes after them.", "structure": {"cell": {"a": 5.093, "c": 20.918}, "sites": [["La", "1a", 0, 0, 0], ["La", "2g", 0, 0, 0.2537], ["Y", "1c", 0.5, 0.5, 0], ["Y", "1d", 0.5, 0.5, 0.5], ["Y", "2h", 0.5, 0.5, 0.2555], ["Y", "4i", 0, 0.5, 0.1272], ["Y", "4i", 0, 0.5, 0.3808], ["Sc", "1b", 0, 0, 0.5]], "relaxed_in": "r²SCAN", "starting_structure": "a calculated one from the Alexandria database"}, "values": {"magnetic_order": "antiferromagnetic", "kind_of_order_is_decided_in_this_method": true, "net_moment_μB_per_formula_unit": 0.0, "site_moments_μB": {"Sc": [0.86, -0.86]}, "list_of_orders": [{"order": "the ground state's order (spins opposed in all of the Sc–Sc pairs at 5.09 Å)", "energy_meV_per_magnetic_atom": -550}, {"order": "spins opposed in all of the La1–La1 pairs at 5.09 Å and all of the Sc–Sc pairs at 5.09 Å (0.5 μB on La)", "energy_meV_per_magnetic_atom": -219}, {"order": "parallel spins (0.2 μB on La and 0.4 μB on Y)", "energy_meV_per_magnetic_atom": 0}]}, "ground_state": {"method": "r²SCAN", "program": "dft", "energy_above_hull_meV_per_atom": 41}, "notes_on_the_results": {"notes": ["By their coarse meshes of k-points, the list's energies can be several meV off.", "Spins are opposed in all of the Sc–Sc pairs at 5.09 Å and in none at 7.20 Å. The spins form alternating (111) layers, 3.5 Å apart.", "This is the lowest state found from 29 collinear starts. The list's distances and energies, per Sc, are from rougher runs with fewer k-points, on one structure close to the final one. With the two compared states relaxed and with the full k-points, this state lies 363 meV per Sc below parallel spins. The list leaves out further states, from +0.9 up."]}}